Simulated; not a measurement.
{"formula": "BaSi2", "space_group": "P4_332", "property": "Seebeck coefficient against doping and temperature", "of": {"carriers": "holes"}, "method": {"name": "Boltzmann equation at a constant relaxation time, on HSE06's bands with spin–orbit coupling, as our own script fitted them to its levels and r²SCAN's", "program": "The DFT code and BoltzTraP2 26.3.1", "known_error": "In our tests on 16 doped crystals with gaps under 1 eV in r²SCAN, it missed 66 measured coefficients by 20 μV/K in the median, and nine in ten by under 70."}, "notes": ["BoltzTraP2 interpolated the bands from 118 k-points that symmetry leaves distinct, and misses further points near the edges by about 3 meV.", "The undoped values hang on the gap, and the coefficient above all on the assumption that electrons and holes have the same relaxation time. At 300 K they hold only for a perfect crystal, since a real one's defects can outnumber so few carriers.", "Each mass is that of one parabolic band with as many holes and the same conductivity or Seebeck coefficient. Those are of the holes alone, and count the undoped crystal's own among them.", "While one sign of carrier conducts, the coefficient depends on how the relaxation time changes with energy, and not on its length. The second set of values has scattering in proportion to the density of states, which in doped crystals missed measurements by more, nearly always falling short, and sometimes had the wrong sign.", "The highest power factor is sought among the dopings of 10¹⁷ to 10²¹ per cm³ that give the coefficient the carriers' own sign, and leave the Fermi level within 0.5 eV of the gap.", "Doping only moves the Fermi level in the static crystal's bands, which is crude at 10²¹ per cm³. Phonon drag and polarons are left out, and whether the crystal can be so doped or so heated isn't calculated.", "The remaining notes are on the crystal's structure and ground state.", "A real form can lie above another if it is made at high pressure or temperature. DFT can also misrank two forms, as r²SCAN puts rutile above anatase, and hcp Co above bcc."], "caution": "Some of these results are doubtful; see the notes after them.", "structure": {"cell": {"a": 6.74}, "sites": [["Ba", "4a", 0.125, 0.125, 0.125], ["Si", "8c", 0.4178, 0.4178, 0.4178]], "relaxed_in": "r²SCAN", "starting_structure": "a calculated one from the Materials Project"}, "values": {"net_doping_per_cm3": [1e+18, 1e+19, 1e+20, 1e+21], "seebeck_coefficient_microvolt_per_K": {"300 K": [452, 261, 107, 19], "600 K": [240, 320, 182, 40], "900 K": [157, 187, 211, 63]}, "seebeck_coefficient_with_scattering_by_density_of_states_microvolt_per_K": {"300 K": [367, 184, 46, 27], "600 K": [316, 269, 114, 39], "900 K": [233, 230, 163, 44]}, "conductivity_over_relaxation_time_1e18_per_ohm_m_s": {"300 K": [0.12, 1.2, 10, 54], "600 K": [0.52, 1.1, 8.6, 53], "900 K": [2.6, 2.9, 7.9, 50]}, "undoped_seebeck_coefficient_microvolt_per_K": {"300 K": 330, "600 K": 208, "900 K": 154}, "undoped_seebeck_coefficient_with_scattering_by_density_of_states_microvolt_per_K": {"300 K": 583, "600 K": 318, "900 K": 233}, "undoped_conductivity_over_relaxation_time_1e18_per_ohm_m_s": {"300 K": 0.0053, "600 K": 0.48, "900 K": 2.6}, "undoped_carriers_of_each_sign_per_cm3": {"300 K": 3.3e+16, "600 K": 3.8e+18, "900 K": 2.5e+19}, "fermi_level_below_the_valence_band_top_eV": {"300 K": [-0.06, 0.0, 0.1, 0.32], "600 K": [-0.12, -0.07, 0.06, 0.33], "900 K": [-0.11, -0.09, 0.01, 0.32]}, "conductivity_mass_in_electron_masses": {"300 K": [0.24, 0.24, 0.28, 0.52], "600 K": [0.3, 0.3, 0.33, 0.53], "900 K": [0.36, 0.36, 0.38, 0.56]}, "seebeck_mass_in_electron_masses": {"300 K": [0.73, 0.74, 0.85, 0.63], "600 K": [0.84, 0.85, 0.89, 0.68], "900 K": [0.87, 0.87, 0.88, 0.71]}, "highest_power_factor_over_relaxation_time_1e10_W_per_m_K2_s": {"300 K": 12, "600 K": 30, "900 K": 41}, "doping_at_that_power_factor_per_cm3": {"300 K": 7e+19, "600 K": 2e+20, "900 K": 2e+20}, "seebeck_coefficient_at_that_power_factor_microvolt_per_K": {"300 K": 126, "600 K": 151, "900 K": 158}, "gap_of_these_bands_eV": 0.36}, "ground_state": {"method": "r²SCAN", "program": "dft", "energy_above_hull_meV_per_atom": 21, "magnetic_order": "none"}, "notes_on_the_results": {"notes": ["The bands are r²SCAN's, corrected by a fit to HSE06's own levels at 35 k-points. Near the edges the fit misses a point that is left out of it by about 3 meV, on average.", "The bands have a gap of 0.36 eV, against a gap of 0.17 eV in r²SCAN with spin–orbit coupling.", "Within 0.3 eV of their top, the valence bands have maxima at a point near k = (0.27, 0, 0) (6 valleys, in one spin–orbit branch) and at a point near k = (0.27, 0, 0) (6 valleys, in one spin–orbit branch, 0.02 eV lower). Here k is in the reciprocal axes of the conventional cell. Valleys with a barrier of under 15 meV between them count as one. Where the coupling parts the spins, a valley that is named for a point may lie beside it.", "The undoped crystal's own electrons and holes change the coefficient by 10 μV/K or more up to 10¹⁹ per cm³ at 600 K and up to 10²⁰ at 900 K, and the second set's often at heavier doping and lower temperature too. Those values hang on the gap, and on giving electrons and holes the same relaxation time.", "The remaining notes are on the crystal's structure and ground state.", "The crystal lies 21 meV per atom above another structure of this formula, one from the Materials Project in space group Pnma.", "In r²SCAN, a gap as narrow as this crystal's is often half the real one, or less."]}, "run_times": {"this_property": ["r²SCAN+SOC single point with band energies, 5 runs (12 atoms, 54 k-points): from 6 s (bands at 4 k-points) to 36 s (bands at 75 k-points) on 16 vCPUs, summing to 94 s.", "Gaussian-process model of a hybrid's correction to the bands, 3 runs: 1 to 2 s each on 4 vCPUs (AMD EPYC), summing to 5 s.", "HSE06+SOC single point with band energies, 2 runs (12 atoms, 3×3×3 k-mesh, light settings): 4.6 min (bands at 13 k-points) and 7.2 min (bands at 18 k-points) on 16 vCPUs (Intel Xeon).", "BoltzTraP2, band interpolation and Boltzmann transport (12 atoms, 18 bands, 118 irreducible k-points): 6 s on 4 vCPUs (AMD EPYC).", "BoltzTraP2, band interpolation and search for valleys (12 atoms, 18 bands, 118 irreducible k-points): 4 s on 4 vCPUs (AMD EPYC).", "Together these used 3.6 vCPU-hours."]}}